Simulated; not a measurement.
{"formula": "ScGe3Te6", "space_group": "P2_1/m", "property": "relaxed structure and formation energy", "method": {"name": "r²SCAN+rVV10", "program": "dft", "known_error": "On layered crystals in our tests, it missed measured formation enthalpies by 0.08 eV per atom and volumes by 1.9% on average. Its competing phases and elements may have used any of our builds. Put on one zero, their energies agreed within 0.13 meV per atom in nine of ten, but about one magnetic run in fifty ended in another state."}, "notes": ["The values with spin–orbit coupling rest on a further run, with no atom moved. All the others leave it out.", "The hull is built from a list of measured and predicted phases of these elements, in the same method. Most of those were relaxed by a learned potential and then loosely by DFT, which in a few left the potential's cell as it was.", "In our tests the cohesive energies of 22 transition metals missed by 0.4 eV per atom on average, and a compound carries its elements' errors in proportion.", "The states at the Fermi level are averaged over about 0.1 eV.", "A label such as Ge1 counts that element's sites, in the structure's order.", "The formation energy is relative to hcp Sc (ferromagnetic in r²SCAN+rVV10, unlike the real metal; the moments lower that metal by about 40 meV per Sc atom), diamond Ge and trigonal Te.", "Our list of phases has no other structure of this formula, so none was compared."], "caution": "Some of these results are doubtful; see the notes after them.", "structure": {"cell": {"a": 12.846, "b": 3.995, "c": 12.284, "beta": 112.19}, "sites": [["Sc", "2e", 0.2076, 0.25, 0.0418], ["Ge", "2e", 0.361, 0.25, 0.4992], ["Ge", "2e", 0.6856, 0.25, 0.1951], ["Ge", "2e", 0.9083, 0.25, 0.7068], ["Te", "2e", 0.1409, 0.25, 0.4631], ["Te", "2e", 0.1693, 0.25, 0.7704], ["Te", "2e", 0.5652, 0.25, 0.332], ["Te", "2e", 0.619, 0.25, 0.9658], ["Te", "2e", 0.7267, 0.25, 0.7612], ["Te", "2e", 0.9798, 0.25, 0.0976]], "relaxed_in": "r²SCAN+rVV10", "before_relaxation": {"source": "a calculated one from the Alexandria database", "space_group": "P2_1/m", "cell": {"a": 12.238, "b": 4.016, "c": 12.558, "beta": 111.44}, "sites": [["Sc", "2e", 0.2121, 0.25, 0.0552], ["Ge", "2e", 0.3503, 0.25, 0.4571], ["Ge", "2e", 0.6155, 0.25, 0.1605], ["Ge", "2e", 0.9444, 0.25, 0.6974], ["Te", "2e", 0.1188, 0.25, 0.465], ["Te", "2e", 0.2142, 0.25, 0.8065], ["Te", "2e", 0.5629, 0.25, 0.3813], ["Te", "2e", 0.597, 0.25, 0.9305], ["Te", "2e", 0.748, 0.25, 0.7565], ["Te", "2e", 0.9681, 0.25, 0.0892]]}}, "values": {"formation_energy_eV_per_atom": -0.315, "energy_above_hull_meV_per_atom": 87, "cohesive_energy_eV_per_atom": 3.46, "band_gap_eV": 0.0, "states_at_fermi_level_per_eV_per_atom": 0.16, "unenhanced_sommerfeld_coefficient_mJ_per_K2_per_mol_of_atoms": 0.37, "density_g_per_cm3": 5.85, "volume_Å3_per_atom": 29.19, "magnetic_order": "none", "formation_energy_with_spin_orbit_eV_per_atom": -0.312, "band_gap_with_spin_orbit_eV": 0.0, "states_at_fermi_level_with_spin_orbit_per_eV_per_atom": 0.16, "dimensions_of_bonding": 2, "is_polar": false, "nearest_neighbours_Å": {"Ge–Te": 2.62, "Sc–Te": 3.0}, "neighbours": {"Sc": "8 Te at 3.00 to 3.25 Å", "Ge1": "3 Te (1 at 2.69 and 2 at 2.78 Å) [GeTe₃ trigonal pyramid]", "Ge2": "4 Te (1 at 2.62, 2 at 2.65 and 1 at 2.68 Å) [GeTe₄, with angles of 96, 98, 116 and 130°]", "Ge3": "6 Te at 2.66 to 3.14 Å [GeTe₆ octahedron, uneven bonds, angles 70 to 102°]", "Te1 and Te3": "3 Ge at 2.68 to 2.78 Å", "Te2": "3 Ge (2 at 2.65 and 1 at 3.14 Å, the nearest two 98° apart) and 1 Sc at 3.18 Å", "Te4 and Te5": "1 Ge at 2.62 to 2.66 Å, 2 Sc at 3.00 to 3.02 Å and 1 Te at 3.29 Å", "Te6": "2 Ge at 3.04 Å, 3 Sc (2 at 3.10 and 1 at 3.25 Å) and 2 Te at 3.31 Å"}, "shortest_distances_of_other_pairs_Å": {"Ge–Ge": 3.97, "Sc–Sc": 3.99}, "lowest_mixture_of_other_formulas": [{"formula": "GeTe", "space_group": "R-3m", "share_of_atoms": 0.6, "formation_energy_eV_per_atom": -0.069, "structure_is_from": "Alexandria"}, {"formula": "Sc2Te3", "space_group": "Fddd", "share_of_atoms": 0.25, "formation_energy_eV_per_atom": -1.442, "structure_is_from": "the Materials Project"}, {"formula": "Te", "share_of_atoms": 0.15}], "energy_above_that_mixture_meV_per_atom": 87}, "notes_on_the_results": {"notes": ["DFT reaches this structure both by itself and after a learned potential has taken the relaxation's first steps. No distortion of lower symmetry was looked for, except any that an order of spins or orbitals brings, so the crystal may be unstable against one.", "The crystal's relaxation moved far from the starting structure.", "Through its 8 Te, Sc shares faces with 2 Sc and 1 Ge, edges with 2 Sc and 4 Ge, and corners with 2 Ge. Through its 3 Te, Ge1 shares corners with 6 Ge (Ge–Te–Ge 92 to 111°). Through its 4 Te, Ge2 shares edges with 2 Sc, and corners with 6 Ge (Ge–Te–Ge 98 to 131°). Through its 6 Te, Ge3 shares a face with 1 Sc, edges with 2 Sc and 2 Ge, and corners with 2 Sc and 4 Ge (Ge–Te–Ge 93 to 131°).", "The strongest bonds, judged by their lengths, form layers, and the shortest contact between those is Ge–Te at 3.89 Å.", "No lower state came from starting with parallel or opposed spins.", "Its electrons could fill whole bands, but these overlap the next by at least 1.13 eV."]}, "run_times": {"relaxation_and_ground_state": ["The learned potential PET-MAD, first guess at the structure, which DFT may not use (20 atoms): 15 s on 4 vCPUs (Intel Xeon).", "r²SCAN+rVV10 single point, 7 runs (20 atoms): from 17 s (64 k-points, light settings) to 47 s (56 k-points, spin-polarised, light settings) on 4 vCPUs, summing to 3.4 min.", "r²SCAN+rVV10 single point, 4 runs (spin-polarised, light settings): from 14 s (20 atoms, 56 k-points) to 49 s (40 atoms, 30 k-points) on 16 vCPUs (AMD EPYC), summing to 2.1 min.", "r²SCAN+rVV10 relaxation, 3 runs (20 atoms): from 10 s (81 k-points, 2 steps) to 3.4 min (81 k-points, spin-polarised, 15 steps) on 16 vCPUs (AMD EPYC), summing to 4.8 min.", "r²SCAN+rVV10 relaxation, 2 runs (20 atoms): 6 s (32 k-points, 12 steps) and 11 s (81 k-points, spin-polarised, 16 steps) on one H100 GPU.", "r²SCAN+rVV10 relaxation (20 atoms, 32 k-points, 5 steps): 36 s on 4 vCPUs (Intel Xeon 6975P-C).", "r²SCAN+rVV10 single point with band energies (20 atoms, 84 k-points, bands at 138 k-points): 4 s on one H100 GPU.", "r²SCAN+rVV10 single point with density of states (20 atoms, 32 k-points, 256-point k-mesh for the density of states): 19 s on 16 vCPUs (AMD EPYC).", "r²SCAN+rVV10+SOC single point with density of states (20 atoms, 32 k-points, 256-point k-mesh for the density of states): 98 s on 16 vCPUs (AMD EPYC).", "Together these used 2.7 vCPU-hours and 21 s of an H100."]}}